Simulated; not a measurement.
{"formula": "Co3Sn(PO4)4", "space_group": "Pm", "property": "band gap and magnetic moments under pressure", "method": {"name": "r²SCAN+U (U = 2.3 eV on Co), from cells of slightly less and more volume with the shape and atoms relaxed, at 0 K", "program": "dft", "known_error": "In our tests of r²SCAN on nine mostly stiff crystals without moments, the gap's dE/d ln V was on average 1.0 eV from the measured one and its dE/dP 7 meV per GPa, though a soft crystal's error per GPa can be many times that, and those tests say nothing of a magnet's slopes."}, "notes": ["The slopes leave out spin–orbit coupling, which can change them.", "The remaining notes are on the crystal's structure and ground state.", "In our tests on oxides, the gap in r²SCAN with a U missed measured ones by 0.5 eV on average, and was about as often too wide as too narrow.", "r²SCAN+U can choose the wrong magnetic order, or give one to a crystal that really has none."], "caution": "The crystal's structure or ground state is in some doubt; see the notes after the results.", "values": {"gap_slope_with_pressure_meV_per_GPa": -23.3, "gap_slope_with_log_volume_eV": 1.42, "least_direct_gap_slope_with_log_volume_eV": 1.12, "log_moment_slope_with_log_volume": 0.03, "hydrostatic_bulk_modulus_GPa": 61.2}, "structure": {"cell": {"a": 4.814, "b": 5.828, "c": 9.818, "beta": 89.5}, "sites": [["Co", "1a", 0, 0, 0], ["Co", "1a", 0.3818, 0, 0.5077], ["Co", "1b", 0.5209, 0.5, 0.954], ["Sn", "1b", 0.8921, 0.5, 0.4477], ["P", "1a", 0.5509, 0, 0.8237], ["P", "1a", 0.8498, 0, 0.314], ["P", "1b", 0.0742, 0.5, 0.13], ["P", "1b", 0.3225, 0.5, 0.6404], ["O", "1a", 0.1538, 0, 0.3412], ["O", "1a", 0.2372, 0, 0.851], ["O", "1a", 0.6106, 0, 0.674], ["O", "1a", 0.7944, 0, 0.1606], ["O", "1b", 0.1414, 0.5, 0.2836], ["O", "1b", 0.2775, 0.5, 0.792], ["O", "1b", 0.6333, 0.5, 0.6083], ["O", "1b", 0.7617, 0.5, 0.1132], ["O", "2c", 0.222, 0.2944, 0.0595], ["O", "2c", 0.1712, 0.2975, 0.5654], ["O", "2c", 0.6951, 0.2069, 0.8984], ["O", "2c", 0.6945, 0.2075, 0.3834]], "relaxed_in": "r²SCAN+U (U = 2.3 eV on Co)", "starting_structure": "a calculated one from the Materials Project"}, "ground_state": {"method": "r²SCAN+U", "program": "dft", "energy_above_hull_meV_per_atom": 49, "band_gap_eV": 0.71, "band_gap_with_spin_orbit_eV": 0.7, "magnetic_order": "antiferromagnetic", "kind_of_order_is_decided_in_this_method": false}, "notes_on_the_results": {"notes": ["With 2% less and more volume (steps of 0.02 in ln V), and the shape and atoms relaxed, in the same magnetic order, the pressure changes by +1.26 and −1.18 GPa, which is a bulk modulus of 61.2 GPa. Each 1% of volume changes a by 0.33%, b by 0.36% and c by 0.31%, and the angles too.", "The r²SCAN+U gap changes by −29 meV when squeezed and by +28 meV when stretched, so dE/d ln V is 1.42 eV and dE/dP is −23.3 meV per GPa.", "The least direct gap changes by −22 meV when squeezed and by +23 meV when stretched, so its dE/d ln V is 1.12 eV and its dE/dP is −18.3 meV per GPa.", "The integral of the spin density's size, which is 0.44 μB per atom, changes by −0.06% when squeezed and by +0.06% when stretched, so d ln m/d ln V is 0.03.", "The remaining notes are on the crystal's structure and ground state.", "Against the structure on which the magnetic orders were first compared, the lowest one's relaxation strains the crystal by up to 1.1% and shifts atoms by up to 0.08 Å."]}, "run_times": {"this_property": ["r²SCAN+U relaxation in a fixed cell, 7 runs (48 atoms, 84 k-points, spin-polarised): from 61 s (2 steps) to 5.8 min (8 steps) on 16 vCPUs (AMD EPYC), summing to 25 min.", "r²SCAN+U single point with band energies, 3 runs (48 atoms, 84 k-points, bands at 37 k-points, spin-polarised): 54 s to 2.1 min each on 16 vCPUs (AMD EPYC), summing to 4.3 min.", "Together these used 7.8 vCPU-hours."]}}